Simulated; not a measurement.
{"formula": "InVSe2", "space_group": "P-6m2", "property": "magnetic ground state among collinear orders", "method": {"name": "r²SCAN", "program": "dft", "known_error": "On metals of V to Ni other than oxides and halides in our tests, it told rightly whether a magnet has a net moment or is an antiferromagnet in 82 of 96, made strong magnets' net moments 14% too large on average, and gave moments to 13 of 22 that have no magnetic order. Its competing phases and elements may have used any of our builds. Put on one zero, their energies agreed within 0.13 meV per atom in nine of ten, but about one magnetic run in fifty ended in another state."}, "notes": ["The moments are spins alone, and a site's is that within a sphere whose radius is about 0.4 of its atom's shortest bond.", "Plain r²SCAN's moments in the antiferromagnetic metals that we tested were about right where the measured ones are large, but 1 to 2 μB too high where those are about 2 μB or less. Plain r²SCAN also gives moments, small or large, to many metals that have no magnetic order.", "Without a U, r²SCAN can turn an insulating sulfide or selenide with moments into a metal, as r²SCAN did GaV₄S₈ in our tests, though most such metals had no gap in HSE06 either."], "caution": "Some of these results are doubtful; see the notes after them.", "values": {"magnetic_order": "antiferromagnetic", "kind_of_order_is_decided_in_this_method": true, "net_moment_μB_per_formula_unit": 0.0, "site_moments_μB": {"V": [1.26, -1.26, 0.96, -0.96], "Se": [0.08, -0.08, 0.04, -0.04]}, "list_of_orders": [{"order": "spins opposed in 1/3 of the V–V pairs at 3.34 Å and all at 9.16 Å", "energy_meV_per_magnetic_atom": -59}, {"order": "the ground state's order (spins opposed in 1/3 of the V–V pairs at 3.34 Å and half at 9.16 Å)", "energy_meV_per_magnetic_atom": -59}, {"order": "spins opposed in 1/3 of the V–V pairs at 3.34 Å and none at 9.16 Å", "energy_meV_per_magnetic_atom": -56}, {"order": "spins opposed in 2/3 of the V–V pairs at 3.34 Å and all at 9.16 Å", "energy_meV_per_magnetic_atom": -41}, {"order": "parallel spins (0.5 μB on V)", "energy_meV_per_magnetic_atom": 0}]}, "structure": {"cell": {"a": 3.375, "c": 9.164}, "sites": [["In", "1a", 0, 0, 0], ["V", "1d", "1/3", "2/3", 0.5], ["Se", "2g", 0, 0, 0.3305]], "relaxed_in": "r²SCAN", "starting_structure": "a calculated one, made by putting other elements into a structure from the Materials Project or the Crystallography Open Database and relaxing it with the learned potential PET-OMat"}, "ground_state": {"method": "r²SCAN", "program": "dft", "energy_above_hull_meV_per_atom": 180}, "notes_on_the_results": {"notes": ["By their coarse meshes of k-points, the list's energies can be several meV off.", "Spins are opposed in 1/3 of the V–V pairs at 3.38 Å. The spins form (101) layers 2.8 Å apart, two up and two down.", "This is the lowest state found from ten collinear starts. The list's distances and energies, per V, are from rougher runs with fewer k-points, on the structure relaxed from parallel spins. With the two compared states relaxed and with the full k-points, this state lies 73 meV per V below parallel spins. The order that is lowest in the list has no final run to set against this one, so the pattern of the opposed spins is in doubt. The list leaves out further states, from −35 up.", "In its magnetic order, a distortion strains the crystal by up to 0.4% and shifts atoms by up to 0.03 Å, which is averaged out in the structure that is given."]}}